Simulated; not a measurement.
{"title": "HF splitting its H–F bond, from starts over TiF₃ and O, on bare tetragonal SrTiO₃(001), TiO₂-ended (after 3 HF)", "sort": "a cation's further halogenation", "process": "chemical etching, by neutral molecules or atoms in a vacuum, with no ions, light or solvent", "equation": "*TiF₃ + HF(g) → *TiF₃–F + H (on 1 O), where F111 is shared with Ti87, Sr71 and Sr65", "notation": "A star marks an atom that is bound to the rest of the solid, a dot a dangling bond, and (g) one molecule or atom in the gas. A cation is written with every halogen that touches it, shared ones included, and without its other anions, so that isn't its valence.", "surface": "bare tetragonal SrTiO₃(001), TiO₂-ended. The surface had already been through *Ti + *O + HF(g) → *Ti–F + *O–H. Then came *TiF + *O + HF(g) → *TiF–F + *O–H. Then came *TiF₂ + *O + HF(g) → *TiF₂–F + *O–H. Each earlier step gave the lowest such product that a search found, whatever its barrier. A freer search of one of those steps ended with another bond broken, and the search for this step didn't start from that form, whatever its energy.", "molecules": ["HF, hydrogen fluoride"], "series": [{"series": "A molecule parts over two of the surface's atoms (the etchant: HF; the proton's relay: none; the earlier steps: 3 × HF on one cation; the atoms to which its halves are drawn: a cation and O)", "what_changes": "the surface and its site", "here": "bare tetragonal SrTiO₃(001), TiO₂-ended; Ti and O"}, {"series": "A molecule parts over two of the surface's atoms (the etchant: HF; the proton's relay: none; the surface: bare tetragonal SrTiO₃(001), TiO₂-ended; the atoms to which its halves are drawn: Ti and O; the earlier steps' gas: HF)", "what_changes": "the number of earlier steps on that atom", "here": "3"}, {"series": "A molecule parts over two of the surface's atoms (the etchant: HX; the proton's relay: none; the surface: bare tetragonal SrTiO₃(001), TiO₂-ended; the earlier steps: 3 × HX on one Ti; the atoms to which its halves are drawn: Ti and O)", "what_changes": "the halogen X", "here": "F"}], "method": {"slab": "The slab was cut from the bulk crystal, with 5 planes, of which the lowest 2 are held. Its back is bare and relaxed. For this record DFT relaxed all but the 40 held atoms of the slab's 110 (Sr₁₆Ti₂₄H₃O₆₄F₃), in a periodic cell of 11.00 by 11.00 Å at 90° (1.21 nm²) that is 25 Å high.", "dft": "Plane-wave PAW DFT, with a cutoff of 570 eV (around which the plane waves fade out), a 2×2 mesh of k-points shifted from Γ by 0.5 and 0.5 of a step, Gaussian smearing of 0.01 eV and a dipole correction. Each gas is one molecule in a box, at the same cutoff. Structures were converged on r²SCAN+rVV10's own forces, to 0.03 eV/Å unless a doubt says otherwise, by our optimiser, in which a learned potential only chooses the next point. Each energy is then a single point with a search for lower electronic states, magnetic ones included. The values in HSE06-D3(BJ), rev-vdW-DF2, RPBE and ωB97M-V are such single points on r²SCAN+rVV10's structures, and not those methods' own minima or saddles. RPBE has no dispersion term, so can put a state that dispersion binds, as it does a large adsorbed molecule, far too high.", "search": "Paths were searched with the potential PET-MAD (PET-MAD-S 1.6, learned from r²SCAN without spin), with D3(BJ) added. From 3 choices of reacting atoms it relaxed 112 poses with the bonds half made, tried to climb from 19 of them to saddles, and drove the bonds from 10 other starts, and found 15 paths, repeats included. 4 of the lowest paths were then tried in DFT. The record gives one that runs downhill from the gas if there is one, and otherwise the lowest, preferring those without side reactions. Each saddle has a negative curvature in DFT, and was followed down on both sides. A lower path, or another reaction altogether, may exist. Any barrier between the gas and the path's start wasn't searched for in DFT. Beside those counts, a second search from 32 new starts, with another learned potential, offered DFT one further path.", "zero_point_terms": "They are harmonic, from the vibrations of 7 atoms at and around the reacting bonds, with all the others held.", "warnings": "The optimiser's points go through the program's interface for dynamics, which can warn of a trajectory's energy whenever the search jumps to an unrelated structure. A real change of electronic state at a given structure shows against its single point, and is then listed as a doubt."}, "known_errors": ["This sort of step hasn't been checked against measurements. Where 17 saddles from the same search were set against experiments, mostly for small molecules on silicon and metals, r²SCAN+rVV10's energy from the gas was off by 0.38 eV on average (70% of their mean size), and too low in 16.", "In a random 44 steps with a whole barrier, a harder search from another seed moved that by a mean 0.04 eV (3%), and lowered no highest saddle by over 0.05 eV, but in two it found only a barrier 0.3 or 0.5 eV (5 or 48%) higher. Of eight with a partial or stray path, it lowered one by 1.05 eV (75% of those barriers' mean). Of 11 with no barrier, it gave a saddle in one. ", "Energies are electronic ones, extrapolated to no smearing, with no zero-point, thermal or entropy terms and no spin–orbit coupling. They hold for this slab and coverage, and the slab's size wasn't varied for this case.", "A surface that earlier steps prepared may not be in its lowest form. "], "doubts": ["This slab is the plain cut of the crystal's low-temperature form, and leaves out any reconstruction of the real face.", "Some of these results are doubtful; see the notes after them."], "reacting_bonds": {"mechanism_searched": "The molecule's F goes to Ti. Its H is drawn towards O, but may end elsewhere.", "site_and_mechanism": "over two bonded atoms", "bonds_to_form": ["Ti81–F111"], "bonds_to_break": ["F111–H112"], "pairs_that_the_search_drew_together": ["O89–H112"], "bonds_free_to_break_or_stay": ["Ti81–O89"]}, "outcome": "Three saddles were found on the path. The reacting atom loses a halogen on the way, so the path doesn't end in the named product.", "values": [{"quantity": "barrier, on a path to another product", "definition": "The energy of saddle 2 less that of intermediate 1. It's the path's largest rise from a minimum to a later saddle.", "eV": {"r²SCAN+rVV10": 0.53, "HSE06-D3(BJ)": 0.6, "rev-vdW-DF2": 0.55, "RPBE": 0.49, "ωB97M-V": 0.52}, "agreement": "The slab's 4 methods with dispersion span 0.08 eV, or 15% of r²SCAN+rVV10's value.", "zero_point_term_to_add_eV": {"r²SCAN+rVV10": -0.02}}, {"quantity": "saddle's energy from the gas, on a path to another product", "definition": "The energy of saddle 2 less that of the reactants apart. It's negative where the saddle lies below the gas's level.", "eV": {"r²SCAN+rVV10": -0.55, "HSE06-D3(BJ)": -0.52, "rev-vdW-DF2": -0.43, "RPBE": -0.11, "ωB97M-V": -0.45}, "agreement": "The slab's 4 methods with dispersion agree on the sign, and span 0.12 eV, or 22% of r²SCAN+rVV10's value. RPBE, without dispersion, has the same sign as r²SCAN+rVV10.", "zero_point_term_to_add_eV": {"r²SCAN+rVV10": 0.09}}, {"quantity": "reverse barrier, on a path to another product", "definition": "The energy of saddle 2 less that of intermediate 2. It's the largest such rise on the way back from the path's end.", "eV": {"r²SCAN+rVV10": 1.19, "HSE06-D3(BJ)": 1.09, "rev-vdW-DF2": 1.07, "RPBE": 1.03, "ωB97M-V": 1.29}, "agreement": "The slab's 4 methods with dispersion span 0.22 eV, or 18% of r²SCAN+rVV10's value.", "zero_point_term_to_add_eV": {"r²SCAN+rVV10": -0.02}}, {"quantity": "adsorption energy", "definition": "The energy of the adsorbed complex less that of the reactants apart. It's negative where the gas binds, before it reacts. Only places near the reacting sites were searched.", "eV": {"HSE06-D3(BJ)": -0.91, "rev-vdW-DF2": -0.87, "RPBE": -0.34, "ωB97M-V": -0.93}, "zero_point_term_to_add_eV": {"r²SCAN+rVV10": 0.07}}, {"quantity": "reaction energy, with further reactions", "definition": "The energy of the path's end less that of the reactants apart. It's negative where the step releases energy. The product is the minimum in which this path ends, and may not be the lowest. It isn't that of the equation as written, since other bonds have changed too (in the path's end, Ti81–F107 parted).", "eV": {"r²SCAN+rVV10": -1.67, "HSE06-D3(BJ)": -1.51, "rev-vdW-DF2": -1.43, "RPBE": -1.01, "ωB97M-V": -1.65}, "agreement": "The slab's 4 methods with dispersion agree on the sign, and span 0.24 eV, or 14% of r²SCAN+rVV10's value. RPBE, without dispersion, has the same sign as r²SCAN+rVV10.", "zero_point_term_to_add_eV": {"r²SCAN+rVV10": 0.11}}], "notes": ["No rate is given, since the barrier or the vibrations that were calculated don't support one."], "states": {"about": "All of these are r²SCAN+rVV10's, unless a key names another method. An atom's number is its place in the cell, and a bonded neighbour is any atom within about 1.3 times the sum of the covalent radii, which at a saddle can be a mere contact. Energies count from the surface before the step, with any arriving gas far away. An imaginary wavenumber is from DFT's curvature along a direction that the optimiser's model gave, so its size is a lower limit. Stiff vibrations are the harmonic ones above 1300 cm⁻¹, of the atoms around the reacting bonds alone. A slab's gap and edges are those of the whole thin slab at its k-points, surface states and underside included, so they aren't the material's own. Those points omit Γ, so they can overstate even the slab's gap, and serve only to compare states. Where a molecule has no bound empty level, its LUMO is a state of its box. The dipole is the whole cell's, and is positive where its positive end is on top.", "in_order": [{"state": "the surface before the step", "is": "a minimum", "lengths_Å": {"Ti81–O89": 1.83}, "bonded_neighbours_Å": {"Ti81": "F109 1.78, F105 2.22, F107 2.33, O89 1.83, O94 2.00, O102 2.09, O97 2.13", "O89": "Ti81 1.83, Ti85 2.03, Sr65 2.67, Sr69 2.82"}, "bader_charges_e": {"Ti81": 2.34, "O89": -1.18}, "gap_eV": {"r²SCAN+rVV10": 1.85, "HSE06-D3(BJ)": 3.01}, "band_edges_from_the_vacuum_eV": {"r²SCAN+rVV10": {"highest_filled": -6.57, "lowest_empty": -4.72}, "HSE06-D3(BJ)": {"highest_filled": -7.3, "lowest_empty": -4.3}}, "dipole_e_Å": -0.61}, {"state": "the arriving gas", "is": "a molecule of HF", "lengths_Å": {"F111–H112": 0.92}, "stiff_vibrations_per_cm": [4095], "bonded_neighbours_Å": {"F111": "H112 0.92", "H112": "F111 0.92"}, "bader_charges_e": {"F111": -0.72, "H112": 0.72}, "homo_lumo_gap_eV": {"r²SCAN+rVV10": 9.73, "HSE06-D3(BJ)": 10.74}}, {"state": "the adsorbed complex", "is": "a minimum off the path, the lowest that was found with the gas whole, which may lie at another site", "lengths_Å": {"F111–H112": 1.02, "F111–Ti87": 2.12, "H112–F109": 1.34}, "stiff_vibrations_per_cm": [2333], "bonded_neighbours_Å": {"Ti87": "O104 1.82, O91 1.88, O75 1.92, O94 2.02, O97 2.06, F111 2.12", "F109": "Ti81 1.90", "F111": "H112 1.02, Ti87 2.12", "H112": "F111 1.02"}, "bader_charges_e": {"Ti87": 2.35, "F109": -0.71, "F111": -0.77, "H112": 0.75, "sum over the atoms from the gas": -0.02}, "gap_eV": {"r²SCAN+rVV10": 1.83, "HSE06-D3(BJ)": 2.99}, "dipole_e_Å": -0.52, "other_bonds_since_the_reactants": "Ti87–F111 formed"}, {"state": "the path's start", "is": "a minimum", "energy_eV": -0.7, "lengths_Å": {"Ti81–F111": 3.4, "F111–H112": 0.96, "O89–H112": 2.79, "Ti81–O89": 1.82}, "other_bonds_since_the_reactants": "Ti81–F107 parted"}, {"state": "saddle 1", "is": "a saddle", "energy_eV": -0.56, "lengths_Å": {"Ti81–F111": 3.65, "F111–H112": 0.94, "O89–H112": 2.03, "Ti81–O89": 1.84}, "angles_deg": {"H112–F111–Ti81": 19, "O89–Ti81–F111": 47}, "imaginary_wavenumber_per_cm": 279, "stiff_vibrations_per_cm": [3765], "bonded_neighbours_Å": {"Ti81": "F109 1.78, F105 2.14, O89 1.84, O94 1.98, O102 2.00, O97 2.06", "O89": "Ti81 1.84, Ti85 2.03, Sr65 2.82, Sr69 2.91", "F111": "H112 0.94", "H112": "F111 0.94"}, "bader_charges_e": {"Ti81": 2.33, "O89": -1.2, "F111": -0.76, "H112": 0.74, "sum over the atoms from the gas": -0.01}, "gap_eV": {"r²SCAN+rVV10": 1.83, "HSE06-D3(BJ)": 2.99}, "dipole_e_Å": -0.72, "other_bonds_since_the_reactants": "Ti81–F107 parted"}, {"state": "intermediate 1", "is": "a minimum", "energy_eV": -1.08, "lengths_Å": {"Ti81–F111": 3.42, "F111–H112": 1.62, "O89–H112": 1.0, "Ti81–O89": 1.99}, "stiff_vibrations_per_cm": [3159], "bonded_neighbours_Å": {"Ti81": "F109 1.76, F105 2.05, O94 1.94, O102 1.95, O89 1.99, O97 2.02", "O89": "H112 1.00, Ti81 1.99, Ti85 2.20, Sr65 2.77, Sr69 3.03", "F111": "none", "H112": "O89 1.00"}, "bader_charges_e": {"Ti81": 2.35, "O89": -1.3, "F111": -0.79, "H112": 0.65, "sum over the atoms from the gas": -0.14}, "gap_eV": {"r²SCAN+rVV10": 1.82, "HSE06-D3(BJ)": 2.98}, "dipole_e_Å": -0.8, "other_bonds_since_the_reactants": "Ti81–F107 parted"}, {"state": "saddle 2", "is": "a saddle", "energy_eV": -0.55, "lengths_Å": {"Ti81–F111": 2.85, "F111–H112": 1.65, "O89–H112": 0.99, "Ti81–O89": 2.0}, "angles_deg": {"H112–F111–Ti81": 58, "O89–Ti81–F111": 58}, "imaginary_wavenumber_per_cm": 120, "stiff_vibrations_per_cm": [3328], "bonded_neighbours_Å": {"Ti81": "F109 1.77, F105 1.99, O94 1.96, O102 1.98, O89 2.00, O97 2.09", "O89": "H112 0.99, Ti81 2.00, Ti85 2.21, Sr65 2.67, Sr69 3.02", "F111": "none", "H112": "O89 0.99"}, "bader_charges_e": {"Ti81": 2.38, "O89": -1.3, "F111": -0.81, "H112": 0.65, "sum over the atoms from the gas": -0.16}, "gap_eV": {"r²SCAN+rVV10": 1.81, "HSE06-D3(BJ)": 2.97}, "dipole_e_Å": -0.68, "other_bonds_since_the_reactants": "Ti81–F107 parted"}, {"state": "intermediate 2", "is": "a minimum", "energy_eV": -1.74, "lengths_Å": {"Ti81–F111": 3.0, "F111–H112": 2.83, "O89–H112": 0.97, "Ti81–O89": 2.03}, "stiff_vibrations_per_cm": [3697], "bonded_neighbours_Å": {"Ti81": "F109 1.78, F105 1.98, O94 1.95, O102 1.95, O89 2.03, O97 2.07", "O89": "H112 0.97, Ti81 2.03, Ti85 2.21, Sr65 2.72", "F111": "Ti87 2.07, Sr71 2.37, Sr65 2.63", "H112": "O89 0.97"}, "bader_charges_e": {"Ti81": 2.38, "O89": -1.27, "F111": -0.81, "H112": 0.6, "sum over the atoms from the gas": -0.21}, "gap_eV": {"r²SCAN+rVV10": 1.79, "HSE06-D3(BJ)": 2.95}, "dipole_e_Å": -0.49, "other_bonds_since_the_reactants": "Sr65–F111, Sr71–F111 and Ti87–F111 formed, and Ti81–F107 parted"}, {"state": "saddle 3", "is": "a saddle", "energy_eV": -1.67, "lengths_Å": {"Ti81–F111": 2.38, "F111–H112": 2.67, "O89–H112": 0.97, "Ti81–O89": 2.09}, "angles_deg": {"H112–F111–Ti81": 63, "O89–Ti81–F111": 70}, "imaginary_wavenumber_per_cm": 54, "stiff_vibrations_per_cm": [3675], "bonded_neighbours_Å": {"Ti81": "F109 1.79, F105 2.00, F111 2.38, O94 1.94, O102 1.96, O89 2.09, O97 2.13", "O89": "H112 0.97, Ti81 2.09, Ti85 2.13, Sr65 2.76, Sr69 2.95", "F111": "Ti87 2.13, Ti81 2.38, Sr71 2.57, Sr65 2.75", "H112": "O89 0.97"}, "bader_charges_e": {"Ti81": 2.37, "O89": -1.26, "F111": -0.81, "H112": 0.6, "sum over the atoms from the gas": -0.21}, "gap_eV": {"r²SCAN+rVV10": 1.8, "HSE06-D3(BJ)": 2.96}, "dipole_e_Å": -0.47, "other_bonds_since_the_reactants": "Sr65–F111, Sr71–F111 and Ti87–F111 formed, and Ti81–F107 parted"}, {"state": "the path's end", "is": "a minimum", "energy_eV": -1.67, "lengths_Å": {"Ti81–F111": 2.22, "F111–H112": 2.67, "O89–H112": 0.97, "Ti81–O89": 2.1}, "stiff_vibrations_per_cm": [3670], "bonded_neighbours_Å": {"Ti81": "F109 1.79, F105 2.03, F111 2.22, O102 1.95, O94 1.96, O89 2.10, O97 2.14", "O89": "H112 0.97, Ti81 2.10, Ti85 2.12, Sr65 2.81, Sr69 2.89", "F111": "Ti87 2.16, Ti81 2.22, Sr71 2.66, Sr65 2.73", "H112": "O89 0.97"}, "bader_charges_e": {"Ti81": 2.38, "O89": -1.26, "F111": -0.81, "H112": 0.6, "sum over the atoms from the gas": -0.21}, "gap_eV": {"r²SCAN+rVV10": 1.8, "HSE06-D3(BJ)": 2.96}, "dipole_e_Å": -0.46, "other_bonds_since_the_reactants": "Sr65–F111, Sr71–F111 and Ti87–F111 formed, and Ti81–F107 parted"}]}, "structures": {"about": "Positions in Å of the reacting groups and the atoms that hold them, with the vacuum along +z. The minima and saddles are r²SCAN+rVV10's. The slab is periodic in its plane, so two bonded atoms may be printed a cell apart.", "the path's start": "Sr65 2.68 -0.03 11.74; Sr69 0.22 2.65 12.12; Sr71 5.38 2.79 11.94; Ti81 2.61 -0.21 14.84; Ti85 -0.20 -0.05 13.99; Ti87 5.65 -0.01 13.71; O89 1.54 1.00 14.01; O94 3.96 -1.11 13.72; O97 4.24 1.05 14.65; O102 1.39 -1.38 13.75; F105 2.75 -2.16 15.65; F109 2.51 0.42 16.57; F111 2.55 2.90 16.21; H112 2.45 1.97 16.45", "saddle 1": "Sr65 2.68 -0.03 11.76; Sr69 0.22 2.65 12.12; Sr71 5.39 2.79 11.94; Ti81 2.63 -0.26 14.89; Ti85 -0.20 -0.05 14.01; Ti87 5.65 -0.02 13.72; O89 1.53 1.00 14.13; O94 3.98 -1.13 13.72; O97 4.25 1.01 14.72; O102 1.39 -1.38 13.80; F105 2.81 -2.26 15.63; F109 2.46 0.19 16.61; F111 1.02 2.74 16.21; H112 1.16 1.86 15.93", "saddle 3": "Sr65 2.71 0.06 11.78; Sr69 0.16 2.68 12.01; Sr71 5.36 2.71 11.95; Ti81 2.86 -0.31 14.89; Ti85 -0.22 -0.07 14.03; Ti87 5.71 -0.04 13.87; O89 1.57 1.10 14.06; O94 3.99 -1.17 13.57; O97 4.87 -0.20 15.62; O102 1.47 -1.25 13.88; F105 2.88 -2.17 15.64; F109 2.57 0.50 16.47; F111 4.12 1.36 13.75; H112 1.62 1.98 14.46", "the path's end": "Sr65 2.72 0.04 11.76; Sr69 0.17 2.67 12.03; Sr71 5.36 2.71 11.96; Ti81 2.88 -0.26 14.86; Ti85 -0.22 -0.07 14.03; Ti87 5.72 -0.06 13.87; O89 1.52 1.13 14.07; O94 4.01 -1.19 13.56; O97 4.88 -0.22 15.63; O102 1.49 -1.21 13.87; F105 2.88 -2.15 15.62; F109 2.57 0.51 16.45; F111 4.04 1.31 13.80; H112 1.56 2.01 14.48"}, "notes_on_the_results": {"doubts": ["By the path's end, Ti81–F107 parted too. The search didn't ask for that, and the energies include it."]}, "run_times": ["search for the lowest product with the learned potential PET-MAD and D3(BJ), 5 runs (106 to 112 atoms): 338 to 851 s each on 16 vCPUs (AMD EPYC, Intel Xeon).", "r²SCAN+rVV10 relaxation, with the learned potential PET-MAD choosing the steps, 18 runs (104 to 112 atoms): 55 to 347 s each on 16 vCPUs (AMD EPYC, Intel Xeon, Intel Xeon 6975P-C).", "r²SCAN+rVV10 single point, with a search for lower electronic states, 25 runs (104 to 112 atoms): 182 to 760 s each on 16 vCPUs (AMD EPYC, AMD EPYC 9R45, Intel Xeon, Intel Xeon 6975P-C, Intel Xeon Platinum 8488C).", "r²SCAN+rVV10 relaxation of a molecule in the DFT code, with the learned potential PET-MAD choosing the steps (2 atoms): 11 s on 8 vCPUs (AMD EPYC).", "r²SCAN+rVV10 single point of a molecule in the DFT code, with a search for lower electronic states (2 atoms): 17 s on 8 vCPUs (AMD EPYC).", "relaxations with the learned potential PET-MAD and D3(BJ) (110 atoms): 288 s on 8 vCPUs (Intel Xeon).", "search for the step's paths with the learned potential PET-MAD and D3(BJ) (112 atoms): 6,068 s on 16 vCPUs (AMD EPYC).", "starts for a second search with the learned potential PET-MAD and D3(BJ) (112 atoms): 357 s on 8 vCPUs (Intel Xeon).", "searches for saddles and their ends with a learned potential, and not DFT (112 atoms): 310 s on one shared H100.", "single points on a second search's paths with the learned potential PET-MAD and D3(BJ) (112 atoms): 108 s on 4 vCPUs (AMD EPYC).", "r²SCAN+rVV10 search for saddles and their ends in the DFT code, with the learned potential PET-MAD choosing the steps (112 atoms): 3,478 s on 16 vCPUs (AMD EPYC).", "rev-vdW-DF2 single point of a molecule in the DFT code, with a search for lower electronic states (2 atoms): 9 s on 8 vCPUs (AMD EPYC).", "RPBE single point of a molecule in the DFT code, with a search for lower electronic states (2 atoms): 6 s on 8 vCPUs (AMD EPYC).", "HSE06-D3(BJ) single point of a molecule in the DFT code, with a search for lower electronic states (2 atoms): 12 s on 8 vCPUs (AMD EPYC).", "ωB97M-V single point of a molecule in the DFT code, with a search for lower electronic states (2 atoms): 30 s on 8 vCPUs (AMD EPYC).", "rev-vdW-DF2 single point, with a search for lower electronic states (110 atoms): 129 s on 16 vCPUs (Intel Xeon).", "RPBE single point, with a search for lower electronic states (110 atoms): 158 s on 16 vCPUs (AMD EPYC).", "HSE06-D3(BJ) single point, with a search for lower electronic states (110 atoms): 36 s on one H100.", "ωB97M-V single point, with a search for lower electronic states (110 atoms): 81 s on one H100.", "rev-vdW-DF2 single points on 7 structures in the DFT code, with a search for lower electronic states (112 atoms): 1,381 s on 16 vCPUs (Intel Xeon 6975P-C).", "RPBE single points on 7 structures in the DFT code, with a search for lower electronic states (112 atoms): 4,589 s on 16 vCPUs (Intel Xeon).", "HSE06-D3(BJ) single points on 7 structures in the DFT code, with a search for lower electronic states (112 atoms): 237 s on one H100.", "ωB97M-V single points on 7 structures in the DFT code, with a search for lower electronic states (112 atoms): 652 s on one H100.", "r²SCAN+rVV10 force constants by finite differences in the DFT code, 8 runs (110 to 112 atoms): 1,049 to 3,267 s each on 16 vCPUs (AMD EPYC, AMD EPYC 9755, Intel Xeon).", "r²SCAN+rVV10 force constants by finite differences in the DFT code (2 atoms): 25 s on 8 vCPUs (AMD EPYC)."]}